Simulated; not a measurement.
{"formula": "K2ZnSb(SH)S3", "space_group": "P-1", "property": "point defect", "of": {"defect": "P on S's site", "site": ["S", "2i", 0.0062, 0.8049, 0.2948]}, "method": {"name": "r²SCAN supercell at one k-point, searched from several starting structures in PBEsol, corrected for its size, and set against HSE06's band edges", "program": "VASP 6.6.1, with our DFT code for the band edges and the permittivity, and pydefect 0.10.1 for the correction", "known_error": "Twenty-four acceptors' levels were 0.26 eV from measured ones on average, and mostly too deep; formation energies were 0.5 eV off for Schottky and Frenkel pairs, nearly all in halides, and a like calculation of neutral oxygen vacancies was 0.8 eV off."}, "notes": ["The band edges are HSE06's, by our DFT code, 3.7 eV apart. Aligned by the mean electrostatic potential, HSE06's valence-band top lies 0.36 eV below r²SCAN's, and its conduction-band bottom 0.20 eV above r²SCAN's, whose gap is 3.13 eV with the supercell's settings. These values leave out spin–orbit coupling, which narrows the ground state's gap by 0.03 eV. Unless it is said below, a deep level stays put while those edges move, so its depth changes by that edge's shift.", "Each charge's spin was chosen at a k-point that splits degenerate levels, and in PBEsol unless another came close there, so a higher one may be the true one. Only the nearest neighbours are listed, so longer bonds may be left out.", "The remaining notes are on the crystal's structure and ground state.", "The gap in r²SCAN is typically 20 to 30% too narrow, by our tests."], "caution": "Some of these results are doubtful; see the notes after them.", "structure": {"cell": {"a": 7.101, "b": 7.383, "c": 8.703, "alpha": 78.2, "beta": 89.04, "gamma": 86.51}, "sites": [["K", "2i", 0.205, 0.154, 0.0563], ["K", "2i", 0.268, 0.8866, 0.5828], ["Zn", "2i", 0.2617, 0.6241, 0.2147], ["Sb", "2i", 0.2523, 0.395, 0.6188], ["H", "2i", 0.4009, 0.6319, 0.9069], ["S", "2i", 0.0062, 0.8049, 0.2948], ["S", "2i", 0.2192, 0.6129, 0.9501], ["S", "2i", 0.3041, 0.3216, 0.3589], ["S", "2i", 0.4956, 0.1804, 0.7573]], "relaxed_in": "r²SCAN", "starting_structure": "a calculated one from the Open Quantum Materials Database"}, "values": {"stable_charges": null, "transition_levels": null, "formation_energy_with_fermi_level_at_valence_band_top_eV": null, "formation_energy_with_fermi_level_in_mid_gap_eV": null}, "ground_state": {"method": "r²SCAN", "program": "our DFT code", "energy_above_hull_meV_per_atom": 0, "magnetic_order": "none"}, "notes_on_the_results": {"notes": ["Charges from +3 to −3 were calculated, in a supercell of 54 atoms whose images lie 10.6 Å apart. There, at one mean-value k-point, away from Γ, VASP relaxed 27 defect structures with PBEsol, and then, with r²SCAN, the best at each charge that the defect held. A relaxation stops, often at its first step in the second functional, once it is predicted to gain under 4 meV more in the first or 8 meV in the second, and that gain is counted. One that runs out of steps may have up to 50 meV left. The size correction (after Kumagai and Oba) uses a static permittivity of 6.4 to 9.7 by axis. Of three sites it is on the one that is lowest at a charge of −1, by 0.02 and 0.04 eV in PBEsol. Its other charges were started only there, and on another site its levels may differ. Of the four sites that S has, only three were calculated.", "The defect's levels aren't settled, since at a charge of +3 the whole cell rearranged. Started from the same rearrangement, the perfect supercell gains nothing that matters in PBEsol, so the rearrangement is the defect's own, and reaches too far for this cell.", "The study goes on without counting those runs of the defect, so none of the numbers below is settled. That leaves no calculated state at a charge of +3, though one there may be stable. It may lie far lower, so any formation energy below may be far too high, and any charge beyond those that were calculated is a guess. As the Fermi level rises through the gap, the defect's charge goes from +2 to +1, then 0, then −1, then −3. (+2/+1) lies 0.01 eV above the valence-band top and 3.68 eV below the conduction-band bottom. (+1/0) lies 0.57 eV above the valence-band top and 3.12 eV below the conduction-band bottom. (0/−1) lies 1.66 eV above the valence-band top and 2.03 eV below the conduction-band bottom. (−1/−3) isn't settled: at a charge of −2, the search for a trapped hole found only one that has at most a quarter of its orbital on any one atom, and whose depth this method can't give. Such a carrier can still be a small polaron that one atom shares with its neighbours. By r²SCAN or r²SCAN+rVV10, with the self-interaction taken out, most that we examined had over two thirds of their orbital on seven atoms. Whatever that state's energy, the charges −1 and −3 cross 3.21 eV above the valence-band top and 0.48 eV below the conduction-band bottom. The charge of −1 may not be stable at all, since the state at a charge of −2 may lie lower.", "At a charge of −1, it has 1 Zn at 2.31 Å and 1 Sb at 2.42 Å, where S had 1 Zn at 2.37 Å and 1 Sb at 2.44 Å. At a charge of 0, with one unpaired electron and 68% of the atoms' spin on one P, it has 1 Zn at 2.35 Å and 1 Sb at 2.51 Å, where S had 1 Zn at 2.37 Å and 1 Sb at 2.44 Å. At a charge of +1, it has 1 Zn at 2.41 Å and 2 Sb at 2.55 to 2.61 Å, where S had 1 Zn at 2.37 Å and 1 Sb at 2.44 Å, and lies 1.2 Å off the site. At a charge of −3, it has 1 Zn at 2.31 Å and 1 Sb at 2.43 Å, where S had 1 Zn at 2.37 Å and 1 Sb at 2.44 Å, and 2 Sb atoms have moved 0.5 to 0.7 Å off their sites. At a charge of +2, with one unpaired electron and 64% of the atoms' spin on one P, one S and one Sb, it has 1 Zn at 2.40 Å and 2 Sb at 2.54 to 2.63 Å, where S had 1 Zn at 2.37 Å and 1 Sb at 2.44 Å, and lies 1.2 Å off the site.", "Formation energy, not settled: 3.28 eV with the Fermi level in mid-gap (2.89 eV at the valence-band top and 0.48 eV at the conduction-band bottom), with chemical potentials, counted from the elements at 0 K, of −1.44 eV for P and −0.40 eV for S, in equilibrium with solid ZnS from the Materials Project, solid KSbS₂ from the Materials Project, solid K₃PS₄ from the Materials Project, solid K₃SbS₃ from the Materials Project and solid K₃SbS₄ from the Materials Project. By these energies the crystal can't form from H₂ at 1000 K and 1 bar (−0.71 eV for H), so the growth that needs the least of that gas is taken, whether or not it is the best.", "At a charge of 0 the defect can capture an electron from the conduction-band bottom, which frees 2.03 eV. Its luminescence isn't settled, since its levels aren't, so these numbers are only for information. The atoms then move, by 3.1 amu^½ Å in mass-weighted distance, and give 0.50 eV to phonons, so the emission peaks at 1.54 eV. Of that relaxation, 0.20 eV is the correction for the cell's size, mostly for the ions' polarisation beyond it. The motion and its forces are only those within the cell. By the forces that set off that motion, the phonons' mean energy is 29 meV, and so the Huang–Rhys factor is 17. That makes the band 0.28 eV wide at half its height in the cold, and 0.40 eV at 300 K. The two states' parabolas cross 1.2 eV up, which is the classical barrier to capture without light. Any error in HSE06's gap passes into these energies.", "At a charge of +3 at least one starting structure didn't settle, or rearranged the whole cell, and is left out. The spin isn't settled, since with two unpaired electrons the charge of +1 lies only about 0.13 eV higher than with none. That near the valence-band top, and at so high a charge, (+2/+1) may not lie in the gap at all, given the error of the correction for the cell's size.", "These further numbers aren't settled. A state at a charge of +3 isn't counted, since the whole cell rearranged. A state at a charge of −2 isn't counted, since a carrier might trap itself more deeply. If they are counted, then by r²SCAN's own states, at +3, +2, +1, 0, −1, −2 and −3, (+3/+1) lies 0.39 eV above the valence-band top, and the metastable (−2/−3) lies 0.74 eV below the conduction-band bottom. At a charge of −2 the search for a trapped hole found one that is bound by 3.00 eV, but only 23% of it lies on its leading atom."]}, "run_times": {"this_property": ["Our DFT code, r²SCAN single point (18 atoms, 24 k-points): 14 s on 4 vCPUs (AMD EPYC).", "Our DFT code, HSE06 single point with band energies (18 atoms, 18 k-points, bands at 5 k-points): 3.5 min on 16 vCPUs (AMD EPYC).", "Our DFT code, r²SCAN single point with band energies (18 atoms, 48 k-points, bands at 4 k-points): 6 s on 16 vCPUs (AMD EPYC).", "Our DFT code, r²SCAN DFPT Γ-point phonons, permittivity and Born charges with their ground state (18 atoms, 24 k-points, further k-points of its own for the field's response): 75 s on 16 vCPUs (AMD EPYC).", "pydefect, finite-size charge corrections, 60 runs: 2 to 5 s each on 4 vCPUs, summing to 2.8 min.", "Its runs, timed or not, include those on the perfect crystal, and any on an element, but not those behind its hull of competing phases."]}}